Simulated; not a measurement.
{"material": "amorphous Ge₅₈Si₄₂ oxide", "nominal_atomic_percent": {"Ge": 19.33, "O": 66.67, "Si": 14.0}, "how_its_cells_were_made": "The learned potential PET-MAD-S 1.6 cooled 6 melts of about 100 atoms (starting temperature 3900 to 4400 K) at 85 to 96 K/ps, with its pressure corrected to DFT's, to 45% of their starting temperature, and then to 300 K in a few ps. VASP, in r²SCAN+rVV10 without spin, then relaxed each glass's atoms and volume at 0 K. Springs kept the hot anions from pairing. So fast a quench leaves more disorder than a real glass has, and the composition may really crystallise or unmix.", "cell": "Number 3 of 6. One cell's values scatter about the glass's.", "atoms_in_the_cell": {"Ge": 20, "O": 68, "Si": 14}, "structure": {"method": "A learned potential's quench, last relaxed in r²SCAN+rVV10 by our DFT code.", "cubic_cell_side_angstrom": 11.414, "positions_angstrom": {"Ge": [[3.19, 8.96, 7.31], [1.02, 4.7, 4.01], [2.69, 0.16, 1.66], [5.57, 3.0, 2.67], [5.45, 3.2, 10.94], [0.95, 2.54, 6.4], [8.93, 9.16, 6.91], [1.69, 5.52, 1.11], [2.61, 5.93, 7.6], [10.24, 6.77, 5.51], [9.39, 6.48, 8.48], [3.73, 2.69, 8.07], [4.05, 7.07, 5.28], [5.15, 9.74, 0.84], [9.33, 0.22, 3.02], [9.0, 6.11, 2.82], [6.42, 2.59, 6.06], [0.34, 5.1, 9.68], [7.01, 11.0, 5.11], [10.83, 2.17, 9.2]], "O": [[0.76, 0.83, 6.08], [9.61, 10.31, 10.31], [3.29, 0.55, 5.59], [6.28, 4.72, 10.96], [9.35, 10.64, 7.72], [2.55, 3.13, 6.77], [2.48, 10.59, 9.92], [5.37, 10.96, 4.46], [1.09, 11.07, 2.11], [7.52, 9.54, 5.94], [8.88, 6.82, 4.4], [5.29, 4.63, 3.17], [6.53, 4.11, 7.03], [5.94, 8.42, 1.62], [5.19, 2.18, 4.32], [7.81, 11.04, 3.56], [4.08, 6.9, 3.57], [4.83, 0.28, 9.92], [0.3, 8.65, 3.07], [1.59, 5.03, 10.87], [7.24, 2.69, 2.36], [2.54, 1.12, 0.21], [6.27, 11.08, 0.57], [9.19, 4.4, 3.03], [10.94, 9.05, 0.64], [5.44, 6.35, 6.05], [4.42, 9.81, 8.18], [10.59, 10.85, 3.92], [3.39, 5.41, 1.47], [0.18, 6.14, 4.6], [9.89, 5.79, 6.94], [7.33, 11.13, 9.47], [2.8, 7.54, 8.29], [7.6, 3.3, 4.88], [6.67, 1.98, 10.66], [9.3, 1.38, 9.24], [10.78, 3.7, 10.05], [2.61, 1.52, 8.8], [3.68, 10.14, 1.66], [8.39, 8.88, 0.86], [9.5, 11.24, 1.33], [8.55, 7.98, 8.17], [0.45, 3.35, 4.93], [3.47, 1.03, 2.97], [2.56, 6.34, 5.91], [0.44, 1.0, 10.01], [4.26, 3.29, 9.68], [1.91, 10.11, 7.09], [8.34, 5.43, 9.41], [10.8, 6.56, 9.54], [1.67, 10.26, 4.53], [5.05, 2.03, 7.11], [4.77, 2.78, 1.12], [10.29, 6.74, 1.85], [9.49, 1.9, 3.4], [7.23, 0.99, 6.13], [6.01, 6.18, 8.66], [11.13, 2.76, 7.59], [2.78, 4.63, 3.95], [3.94, 8.72, 5.75], [6.98, 7.22, 10.86], [7.58, 6.49, 1.91], [4.04, 4.87, 7.71], [4.63, 9.17, 10.69], [10.31, 8.45, 6.06], [1.33, 7.22, 1.13], [0.72, 4.61, 2.26], [1.26, 5.05, 8.18]], "Si": [[8.38, 3.08, 3.48], [5.58, 5.37, 7.34], [1.9, 11.15, 5.85], [11.4, 7.9, 1.67], [3.88, 5.39, 3.01], [6.33, 0.42, 10.52], [2.03, 0.74, 10.1], [9.58, 9.89, 0.43], [6.88, 5.87, 9.99], [0.55, 10.21, 3.39], [4.06, 10.28, 9.67], [8.91, 11.22, 9.17], [7.25, 7.74, 0.95], [4.29, 0.75, 4.35]]}}, "density": {"method": "The volume that VASP's r²SCAN+rVV10 gave after the learned potential's quench.", "known_error": "It was 4% from the measured density (root mean square) in 45 oxide glasses and dense films.", "g_per_cm3": 3.28}, "thermal_conductivity": {"method": "Calculated by the harmonic theory of Allen and Feldman, in r²SCAN+rVV10 without spin, by our plane-wave PAW DFT code. That relaxed the cell's atoms again at its volume, to 0.003 eV/Å, and found its force constants by perturbation theory, at 500 eV and Γ. They were interpolated to 4×4×4 wavevectors, with the long-ranged forces of the Born charges. A mode's diffusivity sums its couplings to the others by the heat flux, and we gave that sum's delta function a Gaussian's standard deviation of 1.3 meV, which is four spacings of the lower half of the modes. The modes have Bose–Einstein statistics, and the structure is frozen at every temperature. Anharmonicity, the long free paths of sound waves, any electrons' heat and a film's interfaces are left out.", "known_error": "It usually reads low, and it failed its check on films. For about 55 bulk oxide glasses at room temperature, it gave a median 0.8 of the measured value, and 0.65 to 1.1 for eight in ten. About a quarter of those were measured as diffusivities, which we multiplied by our own heat capacities. For 19 oxide and nitride films the median was 0.8 too, but that range was 0.5 to 1.6, and it predicted the changes between one laboratory's films no better than assuming none. In–Zn and In–Ga–Zn oxides read 0.45 to 0.75, and no oxide of Hf or Zr could be checked. Other temperatures are nearly unchecked, and the cold values can be much lower still, as Si₃N₄'s was at 100 K.", "at_300_k_w_per_m_k": 0.639, "along_x_y_and_z_at_300_k_w_per_m_k": [0.595, 0.67, 0.652], "by_temperature_w_per_m_k": {"100 K": 0.386, "150 K": 0.494, "200 K": 0.56, "250 K": 0.606, "300 K": 0.639, "400 K": 0.686, "500 K": 0.715, "600 K": 0.735}}, "dielectric_response": {"method": "Perturbation theory in r²SCAN+rVV10 by our DFT code, on a shifted 2×2×2 mesh, with the ions' part from the harmonic modes at Γ. One soft mode can dominate that part in a cell.", "known_error": "These weren't themselves checked against measurements. In 356 oxide cells both constants were a median 2% above those of a method in VASP, whose static constant erred by about 25% against measured oxides. That one was 1.6 to 1.8 times too high for five of nine films with much La or Zr, and only 0.4 to 0.6 of the four highest measured constants, those of Nb₂O₅, SrTa₂O₆, LaLuO₃ and a bismuth borate.", "electronic_dielectric_constant": 2.53, "static_dielectric_constant": 5.07, "mean_born_charges_e": {"Ge": 3.28, "O": -1.63, "Si": 3.24}}, "run_times": ["r²SCAN+rVV10 relaxation, perturbation theory with a field and Allen–Feldman sums in our DFT code (102 atoms): 783 s on 16 vCPUs (Intel Xeon)."]}